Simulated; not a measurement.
{"formula": "BaSrCaMoO6", "space_group": "F-43m", "property": "electronic permittivity and Born charges", "method": {"name": "HSE06 perturbation theory, with the ions held, on the structure from r²SCAN", "program": "dft", "known_error": "In our tests of HSE06 on 19 crystals without moments, the electronic permittivity was typically 2% from the measured one, and at worst 35% too low."}, "notes": ["The indices and the reflectance, at normal incidence, hold well below the gap and above the vibrations, and the polarisability is by Clausius and Mossotti's relation.", "Tensors have x along a and y in the plane of a and b, and a Born tensor is that of the atom at its site's listed position, with a row for each direction of the field.", "The remaining notes are on the crystal's structure and ground state.", "The gap in r²SCAN is typically 20 to 30% too narrow, by our tests."], "caution": "Some of these results are doubtful; see the notes after them.", "structure": {"cell": {"a": 8.322}, "sites": [["Ba", "4a", 0, 0, 0], ["Sr", "4b", 0.5, 0.5, 0.5], ["Ca", "4c", 0.25, 0.25, 0.25], ["Mo", "4d", 0.75, 0.75, 0.75], ["O", "24g", 0.5201, 0.25, 0.25]], "relaxed_in": "r²SCAN", "starting_structure": "a calculated one from the Materials Project"}, "values": {"electronic_permittivity": 4.12, "refractive_index": 2.03, "principal_refractive_indices": [2.03, 2.03, 2.03], "birefringence": 0.0, "reflectance_below_the_gap": 0.116, "electronic_polarisability_Å3_per_formula_unit": 17.5, "electronic_permittivity_tensor": [[4.12, 0, 0], [0, 4.12, 0], [0, 0, 4.12]], "born_charges_e": [{"site": "Ba", "mean": 2.74}, {"site": "Sr", "mean": 2.6}, {"site": "Ca", "mean": 3.2}, {"site": "Mo", "mean": 7.25}, {"site": "O", "mean": -2.63, "tensor": [[-4.31, 0, 0], [0, -1.79, 0.08], [0, 0.08, -1.79]]}]}, "ground_state": {"method": "r²SCAN", "program": "dft", "energy_above_hull_meV_per_atom": 37, "magnetic_order": "none"}, "notes_on_the_results": {"notes": ["The structure's stability wasn't tested in HSE06. In r²SCAN a vibration at Γ is imaginary, at 153i cm⁻¹."]}, "run_times": {"this_property": ["HSE06 single point (10 atoms, 3×3×3 k-mesh): 9 s on 16 vCPUs (Intel Xeon).", "HSE06 DFPT permittivity and Born charges with their ground state (10 atoms, 3×3×3 k-mesh, further k-points of its own for the field's response): 47 s on 16 vCPUs (Intel Xeon).", "Together these used 15 vCPU-minutes."]}}